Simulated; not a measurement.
{"formula": "Rb2YZn3F12", "space_group": "R-3m", "property": "magnetic ground state among collinear orders", "method": {"name": "r²SCAN", "program": "dft", "known_error": "On oxides and halides that come out as metals without a U in our tests, it told rightly whether a magnet has a net moment or is an antiferromagnet in 25 of 44, and gave moments to 32 of 38 that have no magnetic order. Its competing phases and elements may have used any of our builds. Put on one zero, their energies agreed within 0.13 meV per atom in nine of ten, but about one magnetic run in fifty ended in another state."}, "caution": "Some of these results are doubtful; see the notes after them.", "values": {"magnetic_order": "none", "kind_of_order_is_decided_in_this_method": true, "net_moment_μB_per_formula_unit": 0.0}, "structure": {"cell": {"a": 7.333, "c": 18.651}, "sites": [["Rb", "6c", 0, 0, 0.3865], ["Y", "3a", 0, 0, 0], ["Zn", "9d", 0.5, 0, 0.5], ["F", "18h", 0.1298, 0.8702, 0.1743], ["F", "18h", 0.149, 0.851, 0.9421]], "relaxed_in": "r²SCAN", "starting_structure": "a calculated one from the Alexandria database"}, "ground_state": {"method": "r²SCAN", "program": "dft", "energy_above_hull_meV_per_atom": 46}, "notes_on_the_results": {"notes": ["Weak moments appear on a coarse mesh of k-points, but the finest leaves only a net 0.22 μB in its cell of 18 atoms, which counts as a trace.", "The ground state's Fermi level lies about 0.5 eV below a gap of about 5.3 eV, with 1 hole between them for every 18 atoms.", "By the formula's charges, its anions' p bands have holes, which r²SCAN tends to spread too far. A real crystal would probably trap those, on single anions or between two, and so have a gap."]}}